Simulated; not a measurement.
{"formula": "Cs6ZnCoO5", "space_group": "Cm", "property": "refractive index and optical absorption", "method": {"name": "r²SCAN+U+rVV10 by independent particles, moved to HSE06's gap, without excitons, local fields, phonons or spin–orbit coupling", "program": "dft", "known_error": "We have no test on magnets, and in our tests on 54 other crystals with direct gaps over 1.2 eV, it missed the refractive index measured below the gap by 3% on average."}, "notes": ["In a magnet one shift for all transitions is crude, and those within an ion's own shell, which colour many such crystals, are missing.", "The onsets share the error of HSE06's gap. In our tests on 44 magnetic insulators of 3d metals, HSE06 missed the measured gap, mostly an edge of absorption, by 0.7 eV on average, and was usually too wide.", "The remaining notes are on the crystal's structure and ground state.", "In our tests on oxides, the gap in r²SCAN with a U missed measured ones by 0.5 eV on average, and was about as often too wide as too narrow.", "r²SCAN+U+rVV10 can choose the wrong magnetic order, or give one to a crystal that really has none."], "caution": "The crystal's structure or ground state is in some doubt; see the notes after the results.", "structure": {"cell": {"a": 7.383, "b": 12.22, "c": 7.201, "beta": 95.94}, "sites": [["Cs", "2a", 0, 0, 0], ["Cs", "2a", 0.2881, 0, 0.6196], ["Cs", "4b", 0.1429, 0.2609, 0.3209], ["Cs", "4b", 0.1392, 0.2897, 0.8155], ["Zn", "2a", 0.8292, 0, 0.5087], ["Co", "2a", 0.4331, 0, 0.1362], ["O", "2a", 0.5965, 0, 0.366], ["O", "4b", 0.3472, 0.1315, 0.0449], ["O", "4b", 0.4407, 0.3677, 0.5911]], "relaxed_in": "r²SCAN+U+rVV10 (U = 2.3 eV on Co)", "starting_structure": "a calculated one from the Open Quantum Materials Database"}, "values": {"refractive_index_at_long_wavelengths": 1.89, "electronic_permittivity": 3.57, "refractive_index_at_589_nm": 1.96, "refractive_index_at_589_nm_by_polarisation": {"at 30° from c": 1.92, "along b": 1.96, "at 36° from a": 1.99}, "birefringence_at_long_wavelengths": 0.052, "birefringence_at_589_nm": 0.072, "abbe_number": 16, "onset_of_direct_absorption_at_1_per_μm_eV": 3.11, "onset_above_band_gap_eV": 0.46, "onset_of_direct_absorption_at_10_per_μm_eV": 4.01, "direct_absorption_at_589_nm_per_μm": 0, "efficiency_of_an_ideal_solar_cell_0.5_μm_thick_by_direct_absorption_percent": 3.3}, "ground_state": {"method": "r²SCAN+U+rVV10", "program": "dft", "energy_above_hull_meV_per_atom": 8, "magnetic_order": "ferromagnetic", "kind_of_order_is_decided_in_this_method": false}, "notes_on_the_results": {"notes": ["Every transition is moved up by 0.73 eV, which makes the least direct gap 2.84 eV, as in HSE06. The band gap in HSE06 is 2.65 eV, and without a phonon or the flip of a spin nothing is absorbed between the two.", "The transition across r²SCAN+U+rVV10's least direct gap, at Γ, is forbidden or nearly so: its Kane energy 2|p|²/m is under 0.01 eV. The first transition at that point whose mean Kane energy is 1 eV or more lies 2.12 eV higher.", "Some polarisation reaches 1 per μm at 3.00 eV, and at 3.52 eV all of them do, a spread of 0.52 eV. The first polarisation lies at 46° from a and the last at 35° from c, 85° apart.", "Up to 10 eV, the mean ε₂, smoothed by 0.1 eV, has a peak of 2.9 at 5.9 eV.", "Sunlight (AM1.5G) offers 4.5 mA/cm² above the band gap of 2.65 eV, of which a film 500 nm thick on a mirror, with no reflection at its front, absorbs 1.5 by direct transitions. With only the radiative loss of a perfect absorber with that gap, a film's efficiency would be 3.3%.", "The remaining notes are on the crystal's structure and ground state.", "The magnetic order is undecided, since the lowest states are too close to rank with confidence. The spins lie 7.1 Å or more apart and hardly couple, so they would be paramagnetic at all but the lowest temperatures.", "The gap depends on the order: in r²SCAN+U+rVV10 and on the same k-points, another state, with opposed spins and no net moment, has a gap that is 0.08 eV wider."]}, "run_times": {"this_property": ["HSE06 single point with band energies (13 atoms, 3×3×3 k-mesh, bands at 6 k-points, spin-polarised): 65 s on 16 vCPUs (Intel Xeon).", "r²SCAN+U+rVV10 single point with independent-particle optics (13 atoms, 128 k-points, 64-point k-mesh for the optics, 123 bands, k·p interpolation between the k-points, spin-polarised): 2.0 min on 16 vCPUs (Intel Xeon).", "r²SCAN+U+rVV10 single point with independent-particle optics (13 atoms, 128 k-points, 1 k-point for the optics, 28 empty bands, spin-polarised): 2.0 min on 16 vCPUs (Intel Xeon).", "Together these used 81 vCPU-minutes."]}}